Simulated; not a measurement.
{"formula": "KPdPaS3", "space_group": "Cmcm", "property": "spin–orbit splittings at the band edges", "method": {"name": "r²SCAN with spin–orbit coupling", "program": "dft", "known_error": "In our tests on 11 semiconductors with no atom heavier than tellurium, r²SCAN's split-off energies were typically 5% under the measured ones (in Carrier and Wei, arXiv:cond-mat/0403409), while its gaps are usually too narrow, and its spin splittings have had only one test against measurement (Sakano et al., arXiv:1205.3005)."}, "notes": ["The bands, and so the gap, were made self-consistent with spin–orbit coupling, with no atom moved.", "The crystal has an inversion, which with time reversal keeps every level twofold, so no band's spins are split.", "Coordinates of k are in the reciprocal axes of the conventional cell.", "The remaining notes are on the crystal's structure and ground state.", "Few compounds of Pa have been made, so a missing competing phase is likelier than usual.", "With spin–orbit coupling a gap in r²SCAN is usually too narrow, so it needn't be nearer the real one than the gap without."], "values": {"r²SCAN_gap_without_the_coupling_eV": 0.77, "r²SCAN_gap_with_the_coupling_eV": 0.57, "valence_top_at": "zone-boundary point k = (0, 1, 0)", "conduction_bottom_at": "zone-boundary point k = (0.5, 0.5, 0)", "valence_spin_splitting_meV": 0, "valence_spin_splitting_coefficient_α_eV_Å": 0, "conduction_spin_splitting_meV": 0, "conduction_spin_splitting_coefficient_α_eV_Å": 0}, "structure": {"cell": {"a": 4.014, "b": 13.942, "c": 10.185}, "sites": [["K", "4c", 0, 0.2563, 0.25], ["Pd", "4c", 0, 0.5377, 0.25], ["Pa", "4a", 0, 0, 0], ["S", "4c", 0, 0.9363, 0.25], ["S", "8f", 0, 0.3743, 0.5458]], "relaxed_in": "r²SCAN", "starting_structure": "a calculated one from the Alexandria database"}, "ground_state": {"method": "r²SCAN", "program": "dft", "energy_above_hull_meV_per_atom": 0, "magnetic_order": "none"}, "notes_on_the_results": {"notes": ["Without the coupling, neither edge is a threefold level that lies clear of the other bands, so no split-off energy is given.", "The remaining notes are on the crystal's structure and ground state.", "At its size, the gap in r²SCAN is typically 20 to 40% too narrow, by our tests, and can be under half the real one."]}, "run_times": {"this_property": ["r²SCAN+SOC single point with band energies (12 atoms, 81 k-points, with a search for the band edges over many further k-points): 11 s on 16 vCPUs (AMD EPYC)."]}}